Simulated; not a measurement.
{"formula": "US2I2", "space_group": "C2/m", "property": "one free layer's structure and bands, and the energy to peel it off the crystal", "method": {"name": "r²SCAN+rVV10, with HSE06 for the gap that is marked so", "program": "dft", "known_error": "Layers with moments or a Hubbard U are all but untested against measurement, and in our tests of r²SCAN+rVV10 on others its exfoliation energies lay within the wide scatter of measurements for three crystals and 35% under the one measurement for a fourth, the gaps of 11 monolayers were on average a fifth narrower than tunnelling spectra give on a substrate (which itself narrows them), and the ionisation energies of three dichalcogenides were within 0.15 eV of the usual values on a substrate, so that with the narrow gaps their affinities came out 0.4 to 0.6 eV too large, while wide-gap BN's ionisation energy was 1.5 eV too small. Those tests were all without HSE06."}, "notes": ["The gap is called direct or indirect in the zone of the layer's magnetic cell.", "X lies along the layer's a, and Y along its b.", "The f electrons may fill other orbitals in each run in HSE06 or with spin–orbit coupling, which isn't checked, so those gaps are less sure.", "The layer's other figures leave out spin–orbit coupling.", "The free layer keeps the order of spins that it has within the crystal, and no other was tried.", "The shortest contact between the crystal's layers is S–I.", "The layer was relaxed with about 14 Å of vacuum between its images, keeping its symmetry, and wasn't tested for distortions or unstable vibrations. Its cell is converged to about 0.3% by its stress, with any steps made between relaxations in fixed cells.", "The space group and the ground state are the bulk crystal's, as are the sizes of the errors in the later notes, though their warnings about the method hold for the layer too.", "The remaining notes are on the crystal's structure and ground state.", "A partly filled 5f shell has several states in r²SCAN, and a calculation can end in one that is up to 0.1 eV per atom above the lowest, with another gap and another ranking of the magnetic orders.", "The ground state's moments on uranium are the spins alone, without the orbital moments that spin–orbit coupling brings. The real moments on uranium, and their order, may be quite different, or they may vanish.", "r²SCAN puts the filled 5f levels of uranium too high and the empty ones too low, so the real gap may be much wider than r²SCAN's, as it was by 1.5 to 2 eV in our tests of three dioxides.", "r²SCAN+rVV10 can choose the wrong magnetic order, or give one to a crystal that really has none."], "caution": "Some of these results are doubtful; see the notes after them.", "structure": {"free_layer": {"layer_group_in_its_standard_setting": "c2/m11", "cell": {"a": 7.644, "b": 12.911, "gamma": 90.0}, "columns": ["element", "x", "y", "height_Å", "moment_within_its_sphere_μB"], "atoms": [["U", 0.0, 0.1429, 0.0, 1.95], ["U", 0.0, 0.8571, 0.0, -1.95], ["U", 0.5, 0.3571, 0.0, 1.95], ["U", 0.5, 0.6428, 0.0, -1.95], ["S", 0.4774, 0.5, -2.042, 0.0], ["S", 0.9774, 0.0, -2.042, 0.0], ["S", 0.2571, 0.5, -0.855, 0.0], ["S", 0.7571, 0.0, -0.855, 0.0], ["S", 0.2429, 0.0, 0.855, 0.0], ["S", 0.7429, 0.5, 0.855, 0.0], ["S", 0.0226, 0.0, 2.042, 0.0], ["S", 0.5226, 0.5, 2.042, 0.0], ["I", 0.329, 0.1916, -1.83, -0.03], ["I", 0.329, 0.8084, -1.83, 0.03], ["I", 0.829, 0.3084, -1.83, -0.03], ["I", 0.829, 0.6916, -1.83, 0.03], ["I", 0.171, 0.3084, 1.83, -0.03], ["I", 0.171, 0.6916, 1.83, 0.03], ["I", 0.671, 0.1916, 1.83, -0.03], ["I", 0.671, 0.8084, 1.83, 0.03]], "relaxed_in": "r²SCAN+rVV10"}, "bulk_crystal": {"cell": {"a": 7.605, "b": 12.923, "c": 7.604, "beta": 111.11}, "sites": [["U", "4g", 0, 0.1422, 0], ["S", "4i", 0.1219, 0, 0.2895], ["S", "4i", 0.2884, 0, 0.1272], ["I", "8j", 0.2422, 0.1894, 0.7465]], "relaxed_in": "r²SCAN+rVV10", "starting_structure": "a calculated one, made by putting other elements into a structure from the Materials Project or the Crystallography Open Database and relaxing it with the learned potential PET-OMat"}}, "values": {"exfoliation_energy_meV_per_Å2": 11.2, "exfoliation_energy_meV_per_atom": 55, "exfoliation_energy_from_a_better_stacking_meV_per_Å2": 12.2, "layer_band_gap_eV": 0.99, "layer_gap_is_direct": null, "layer_least_direct_gap_eV": 1.01, "layer_least_direct_gap_at": "Γ", "layer_band_gap_hse06_eV": 2.7, "layer_band_gap_with_spin_orbit_eV": 0.88, "layer_ionisation_energy_eV": 5.84, "layer_electron_affinity_eV": 4.86, "layer_magnetic_order": "antiferromagnetic", "layer_thickness_between_outermost_nuclei_Å": 4.08, "layer_strain_when_freed_percent": {"least": -0.1, "greatest": 0.5}, "layer_spacing_in_the_crystal_Å": 7.09, "shortest_contact_between_layers_Å": 4.08}, "ground_state": {"method": "r²SCAN+rVV10", "program": "dft", "energy_above_hull_meV_per_atom": 0, "magnetic_order": "antiferromagnetic"}, "notes_on_the_results": {"notes": ["By an estimate from runs of rigid layers, the crystal would gain 1.0 meV/Å² by sliding its layers to another stacking.", "The layer's gap comes out indirect, with its valence top at a point 0.8 of the way from Γ to X and its conduction bottom at Γ, but by under 0.1 eV, too little for the method to settle.", "In HSE06, by the DFT code, at the same positions and without spin–orbit coupling, the layer's gap is 2.70 eV. The crystal's gap in HSE06 is 2.67 eV.", "In the DFT code's r²SCAN+rVV10, the layer's gap is 0.88 eV with spin–orbit coupling and 0.99 eV without. The run with the coupling was started with the spins along the layer's normal.", "The cell given is the layer's magnetic one, with 2 times the area of its chemical cell.", "The layer keeps about the crystal's gap, which suggests that its f electrons fill the same orbitals. If they don't, the exfoliation energy may be far off.", "The remaining notes are on the crystal's structure and ground state.", "Against the structure on which the magnetic orders were first compared, the lowest one's relaxation strains the crystal by up to 2.0% and shifts atoms by up to 0.08 Å."]}, "run_times": {"this_property": ["r²SCAN+rVV10 single point, 9 runs (20 atoms, spin-polarised): from 26 s to 95 s (both of those: 72 k-points) on 16 vCPUs, summing to 7.4 min.", "r²SCAN+rVV10 relaxation in a fixed cell, 5 runs (20 atoms, 12 k-points, spin-polarised, cell with vacuum): from 23 s (5 steps) to 63 s (4 steps) on 16 vCPUs, summing to 2.9 min.", "r²SCAN+rVV10 single point with band energies, 5 runs (20 atoms, spin-polarised, cell with vacuum): from 26 s (8 k-points, bands at 14 k-points) to 2.5 min (12 k-points, bands at 46 k-points) on 16 vCPUs, summing to 6.2 min.", "HSE06 single point with band energies, 4 runs (20 atoms, spin-polarised): from 10 min (12 k-points, bands at 3 k-points) to 21 min (4 k-points, bands at 1 k-point, cell with vacuum) on 32 vCPUs, summing to 56 min.", "PBEsol+U single point, 4 runs (20 atoms, spin-polarised): from 37 s (4 k-points) to 2.3 min (2 k-points, cell with vacuum) on 4 vCPUs, summing to 4.3 min.", "PBEsol+U search for the lowest filling of the orbitals, 2 runs (20 atoms, spin-polarised, light settings): 4.2 min (4 k-points) and 5.4 min (2 k-points, cell with vacuum) on 4 vCPUs (Intel Xeon).", "r²SCAN+rVV10+SOC single point with band energies, 2 runs (20 atoms, 8 k-points, cell with vacuum): 90 s (with a search for the band edges over many further k-points) and 3.4 min (bands at 14 k-points) on 16 vCPUs.", "Together these used 36 vCPU-hours."]}}